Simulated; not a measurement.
{"subject": "Segregation of Cu to the coincidence interface of Ru(0001) with O-terminated α-quartz SiO2(0001)", "series": ["Guests at the coincidence interface of Ru(0001) with O-terminated α-quartz SiO2(0001), in which the guest changes", "Cu at the interfaces of Ru (hcp), in which the other material or the faces that meet changes"], "method": "Plane-wave PAW r²SCAN in our DFT code, at a cutoff of 540 eV, with no spin–orbit coupling, zero-point energy or entropy. The periodic cell has 159 sites and one guest for every 0.82 nm² of the interface, 9.8 Å from its images. Its size is fixed, and its second interface, whose atoms are held, is 14.3 Å away across the Ru. The learned potential PET-MAD proposed forms at the interface from 41 starts. r²SCAN relaxed 7 of those forms, mostly the likeliest to be lowest. The perfect crystal, in a cell of 96 sites, was searched likewise. The starts had the guest both on sites and in holes, and an atom that it replaces goes to the perfect crystal. A guest beside a vacancy wasn't tried, and a large one may lie lower there. Nor was it tried on the sites of the SiO2 or inside that, where it may lie lower. Relaxations ran to 0.015 eV/Å, looser than the program's default, on 6 k-points with a Gaussian smearing of 0.25 eV. Each energy is a single point on 31 k-points, at a smearing of 0.15 eV, with a search for lower electronic states, extrapolated to no smearing. In those the program solves a few k-points and interpolates to the rest, which isn't its default, and the search's trials take a coarser mesh. The other cells' meshes are about as dense. The other methods are such single points on r²SCAN's lowest structures, scaled to their own volume of Ru: PBEsol (510 eV, lengths × 0.9954) and RPBE (510 eV, lengths × 1.0116). Neighbours are an element's atoms up to 1.25 times as far as its nearest. A segregation energy is a form's energy less that of the guest's lowest form in the perfect crystal, so a negative one means that the interface binds it. Whether the guest would dissolve or precipitate isn't tested.", "known_errors": "In our tests on 6 cases at interfaces, twice the area moved the lowest segregation energy by 0.04 eV on average (8% of the mean size, and at most 0.11 eV), and the change in the work of separation by 0.07 eV on average (8% of the mean size, and at most 0.18 eV). Harder searches on other potentials found a form over 0.05 eV lower, in the bulk or at the interface, in none of 20 random cases, and on the faces in 4 of 20. None of those tests had a compound wire or SiO2. ", "lab_check": "Too few measurements could be compared to pass or fail our segregation energies at interfaces. Against the only one, a loosely measured enthalpy at Al's interface with Al₂O₃, r²SCAN bound the guest too weakly, by 57% of the measured size.", "clean_interface": {"method": "r²SCAN", "surface_cells_of_wire_and_partner": [13, 4], "angle_between_their_shortest_lattice_vectors_deg": 13.9, "wire_strain_percent": 0, "partner_principal_strains_percent": [-0.9, -0.9], "wire_thickness_A": 14.3, "partner_thickness_A": 11.2, "wire_atoms_in_a_full_layer": 13, "wire_atoms_added_at_the_interface": 0, "wires_outer_layers": [{"atoms": 13, "spacing_from_the_partners_first_layer_A": 1.63}], "pairs_across_the_interface": {"Ru-O": {"shortest_A": 1.97, "within_2.54_A": {"pairs_per_nm2": 19.4, "mean_A": 2.16}}, "Ru-Si": {"shortest_A": 2.73, "within_3.08_A": {"pairs_per_nm2": 4.9, "mean_A": 2.97}}}, "work_of_parting_one_layer_within_the_wire_J_m2": 5.56, "bonds_that_the_partners_bare_face_formed_A": {"O-O": [1.61, 1.61, 1.61, 1.61]}, "found_by": "learned potentials' searches over translations and the number of the wire's atoms, with the lowest forms relaxed in r²SCAN. The orientation and termination were chosen, and the interface was kept sharp."}, "in_the_perfect_crystal": [{"form": "in place of Ru", "r²SCAN": {"site_without_the_guest": {"neighbours": "12 Ru at a mean 2.67 Å", "Voronoi_volume_A3": 13.5}, "guest_to_neighbours_A": {"Ru": [2.65, 2.65, 2.65, 2.65, 2.65, 2.65, 2.71, 2.71, 2.71, 2.71, 2.71, 2.71]}, "guest_Voronoi_volume_A3": 13.6, "largest_move_of_the_host_A": 0.02, "guest_Bader_charge_e": 0.07}}], "at_the_interface": [{"form": "in place of Ru, 0.8 Å from the plane", "such_places_per_nm2": 1.21, "r²SCAN": {"site_without_the_guest": {"neighbours": "2 O at a mean 2.10 Å, 9 Ru at a mean 2.71 Å and 1 Si at a mean 2.73 Å", "Voronoi_volume_A3": 12.5}, "guest_to_neighbours_A": {"O": [1.99], "Ru": [2.48, 2.6, 2.63, 2.64, 2.72, 2.74, 2.74, 2.84, 3.02], "Si": [2.72]}, "guest_Voronoi_volume_A3": 13.2, "largest_move_of_the_host_A": 0.79, "guest_Bader_charge_e": 0.29}}, {"form": "in place of Ru, 0.9 Å from the plane (the roomiest site)", "such_places_per_nm2": 1.21, "r²SCAN": {"site_without_the_guest": {"neighbours": "9 Ru at a mean 2.65 Å and 3 O at a mean 2.99 Å", "Voronoi_volume_A3": 15.0}, "guest_to_neighbours_A": {"Ru": [2.56, 2.63, 2.64, 2.66, 2.68, 2.69, 2.7, 2.72, 2.72], "O": [2.88, 3.07, 3.21, 3.36, 3.41]}, "guest_Voronoi_volume_A3": 15.3, "largest_move_of_the_host_A": 0.16, "guest_Bader_charge_e": 0.17}}, {"form": "in place of Ru, 0.8 Å from the plane", "such_places_per_nm2": 1.21, "r²SCAN": {"site_without_the_guest": {"neighbours": "1 O at a mean 2.11 Å and 9 Ru at a mean 2.65 Å", "Voronoi_volume_A3": 14.0}, "guest_to_neighbours_A": {"O": [2.01], "Ru": [2.58, 2.63, 2.67, 2.67, 2.7, 2.71, 2.71, 2.74, 2.84]}, "guest_Voronoi_volume_A3": 14.3, "largest_move_of_the_host_A": 0.15, "guest_Bader_charge_e": 0.28}}, {"form": "in place of Ru, 0.8 Å from the plane", "such_places_per_nm2": 1.21, "r²SCAN": {"site_without_the_guest": {"neighbours": "1 O at a mean 2.35 Å and 9 Ru at a mean 2.66 Å", "Voronoi_volume_A3": 14.6}, "guest_to_neighbours_A": {"Ru": [2.58, 2.62, 2.65, 2.68, 2.68, 2.69, 2.69, 2.7, 2.72], "O": [2.82, 3.08, 3.29, 3.33, 3.36]}, "guest_Voronoi_volume_A3": 15.3, "largest_move_of_the_host_A": 0.42, "guest_Bader_charge_e": 0.18}}, {"form": "in place of Ru, 0.7 Å from the plane", "such_places_per_nm2": 1.21, "r²SCAN": {"site_without_the_guest": {"neighbours": "2 O at a mean 2.13 Å and 9 Ru at a mean 2.72 Å", "Voronoi_volume_A3": 12.9}, "guest_to_neighbours_A": {"O": [2.08, 2.12], "Ru": [2.63, 2.64, 2.69, 2.74, 2.75, 2.77, 2.78, 2.8, 2.82]}, "guest_Voronoi_volume_A3": 13.0, "largest_move_of_the_host_A": 0.45, "guest_Bader_charge_e": 0.44}}, {"form": "in place of Ru, 0.7 Å from the plane", "such_places_per_nm2": 1.21, "r²SCAN": {"site_without_the_guest": {"neighbours": "2 O at a mean 2.22 Å and 9 Ru at a mean 2.73 Å", "Voronoi_volume_A3": 13.4}, "guest_to_neighbours_A": {"O": [2.19, 2.69], "Ru": [2.64, 2.65, 2.67, 2.67, 2.74, 2.74, 2.78, 2.79, 2.83]}, "guest_Voronoi_volume_A3": 14.4, "largest_move_of_the_host_A": 0.41, "guest_Bader_charge_e": 0.32}}, {"form": "in place of Ru, 0.8 Å from the plane (the tightest site)", "such_places_per_nm2": 1.21, "r²SCAN": {"site_without_the_guest": {"neighbours": "1 O at a mean 1.97 Å and 9 Ru at a mean 2.64 Å", "Voronoi_volume_A3": 12.4}, "guest_to_neighbours_A": {"O": [1.92], "Ru": [2.6, 2.61, 2.63, 2.64, 2.64, 2.65, 2.67, 2.72, 2.76]}, "guest_Voronoi_volume_A3": 12.6, "largest_move_of_the_host_A": 0.78}}], "lowest_form": {"second_code": "On the same structures and the relaxations' k-points, VASP's r²SCAN differs from our DFT code's by -0.001 eV, or 0.1% of the value."}, "cohesion": {"method": "The cell is parted between its two materials by 13 Å of vacuum, with a dipole correction, and relaxed. The change in the work of separation is the guest's energy on the faces less that in its lowest form at the interface (Rice and Wang's measure), so a positive one strengthens it and a negative one embrittles it. This is ideal brittle parting, with no plasticity, and it matters only as far as the guest gathers there. r²SCAN relaxed 3 of the potential's forms on the faces. The two materials stay joined at the cell's second interface.", "lab_check": "This sort missed its lab check, of the sign of a guest's effect on adhesion. With the guest in the lowest form that counted on either face, r²SCAN (in some cases r²SCAN+rVV10) had the right sign in 12 of 13 cases where it lowers a measured adhesion, and in 6 of 11 where it raises one (3 of 11 before we found values on oxides' faces unsound, and stopped counting them). With the guest kept on the wire's face those were 9 of 13 and 9 of 11. Most of the measurements are loose, and a bare face can be far more reactive than a real one.", "doubts": ["The bare oxygen-rich face is far more reactive than a real one, and the lowest way of pairing its oxygens wasn't searched for.", "Some of these results are doubtful; see the notes after them."], "with_the_guest_on_the_face_of_the_wire": {"form": "in place of Ru, in the outermost plane of the face of Ru", "r²SCAN": {"site_without_the_guest": {"neighbours": "9 Ru at a mean 2.66 Å"}, "guest_to_neighbours_A": {"Ru": [2.67, 2.67, 2.67, 2.71, 2.71, 2.71, 2.71, 2.71, 2.71]}, "largest_move_of_the_host_A": 0.06, "guest_Bader_charge_e": 0.01, "change_in_work_function_eV": -0.03}, "change_in_work_of_separation_eV_per_guest": {"r²SCAN": -0.02, "PBEsol": 0.0}, "at_this_coverage": {"r²SCAN": {"J_m2": 0.0, "percent_of_the_clean_work": -0.1}}}, "with_the_guest_on_the_face_of_the_other_material": "No value is given. That parting may be the easier one.", "notes_on_the_results": {"doubts": ["So its faces are metastable, and the value of a guest that disturbs them is unsure by up to about 3.3 eV."]}}, "structure": {"about": "The lowest form at the interface, relaxed in r²SCAN, in Å, from the guest outwards. The interface is normal to z.", "cell": [[9.465, 2.342, 0.0], [-6.761, 7.026, 0.0], [0.334, -0.033, 25.426]], "atoms": "Cu 0.00 0.00 0.00; O -1.17 0.26 1.58; Ru 1.26 0.64 -2.03; Ru -1.45 0.67 -2.05; O -0.07 -2.03 1.66; Ru -0.11 -1.69 -2.01; Ru 1.31 2.29 0.01; Ru 2.72 -0.09 0.00; Si -0.33 -0.70 2.61; Ru -2.74 -0.13 0.03; Ru -1.54 2.26 0.11; Ru 1.32 -2.51 0.17; Ru -1.50 -2.61 0.18; O 1.02 0.05 3.13; Ru -0.11 2.96 -2.02; Ru 2.57 -1.69 -2.03; Ru -2.75 -1.69 -2.00; O -3.00 2.14 1.73; O 2.64 -2.55 1.77; Ru -0.10 -0.12 -4.14; O -1.10 -1.11 3.97; O 1.84 3.46 1.70; Ru 2.62 2.98 -2.06; Ru 3.96 0.66 -2.07; O 4.22 -0.35 1.66; Ru -2.79 2.99 -2.05; Ru 3.90 -2.47 -0.04; Ru 1.24 -4.00 -2.01; Ru -4.12 2.19 -0.05; Ru -4.14 0.64 -2.06; Ru -1.44 -4.01 -2.03; Si 2.01 0.07 4.42; Ru 1.25 2.22 -4.19; Ru 2.60 -0.12 -4.19; Ru -1.45 2.23 -4.17; Ru 1.24 -2.46 -4.17; O -3.55 -1.32 3.28; Ru -2.80 -0.12 -4.18; O 0.05 3.50 3.62; Ru -1.44 -2.46 -4.16; Si 4.42 0.88 2.72; Ru 5.27 -0.16 -0.07; O 3.49 0.48 3.96; Si 1.04 4.42 2.74; Si -2.59 -1.29 4.56; Ru -5.44 -0.13 -0.03; Si -3.62 3.27 2.75; O 2.00 -1.40 5.08; O -1.45 1.94 5.12; O -0.61 -4.24 3.73; O -5.37 -0.10 1.92; Si -1.23 3.45 4.59; O 1.67 1.17 5.57; Ru 5.31 -1.70 -2.08; Ru 3.94 -2.46 -4.17; Ru -4.17 2.23 -4.18; O -2.96 -0.10 5.59; Ru 1.24 0.66 -6.30; O 4.24 -3.13 3.73; Ru -1.46 0.66 -6.31; O -4.77 2.56 3.63; Ru -0.11 -1.68 -6.31; O -2.70 -2.68 5.35; Ru 5.32 -0.11 -4.17; Si -2.25 1.17 6.30; Si 1.42 -2.22 6.35; Ru -5.50 -0.12 -4.18; O 0.81 -3.62 5.84; Ru -0.11 3.00 -6.30; Ru 2.59 -1.69 -6.30; Ru 6.64 -2.43 -0.04; Ru -2.81 -1.69 -6.30; Si 2.58 2.33 6.28; Ru -6.88 2.12 -0.02; O 0.25 -1.39 7.06; O 7.02 -1.50 1.82; Ru 2.59 3.00 -6.32; Ru 3.95 0.66 -6.32; Ru -2.81 3.00 -6.31; O -1.23 0.72 7.45; Ru -4.16 0.66 -6.31; Ru -1.47 -4.02 -6.31; O 1.53 3.21 7.12; Si -6.06 2.40 4.58; O -3.35 2.11 7.01; O -6.17 0.89 5.14; Si -0.26 -0.34 8.16; Ru 6.67 -2.47 -4.16; O 2.61 -2.49 7.41; Ru -6.85 2.22 -4.18; O 3.72 1.75 7.27; Ru 5.30 -1.69 -6.30; Ru -0.12 -0.13 -8.44; O 5.68 -2.63 5.88; O 4.86 -0.58 7.22; Ru 1.22 2.23 -8.45; Ru 2.59 -0.12 -8.44; Ru -1.47 2.22 -8.45; O 0.96 0.48 8.81; Ru 1.23 -2.46 -8.45; Ru -5.52 3.00 -6.31; Ru -2.81 -0.13 -8.45; Ru -1.46 -2.47 -8.46; Si 6.16 -1.24 6.53; Si 4.46 0.65 8.19; Si -3.42 3.29 8.12; Si 1.33 4.31 8.28; O -1.04 -1.16 9.31; O -1.96 3.66 8.68; O -3.63 -1.17 8.85; Ru 3.94 -2.47 -8.45; Ru -4.17 2.23 -8.46; Ru 5.29 -0.12 -8.44; O 3.47 0.21 9.39; Ru -5.53 -0.13 -8.44; O 0.47 3.76 9.50; Si 2.01 0.53 10.03; Si -2.49 -1.21 10.01; Si -1.03 3.50 10.01; Ru 1.23 0.67 -10.57; O 7.33 -1.45 7.62; Ru -1.46 0.65 -10.58; Ru -0.12 -1.70 -10.61; O -4.25 2.88 9.45; Ru 2.58 -1.69 -10.56; Ru -0.12 2.99 -10.61; Ru 6.65 -2.47 -8.46; O -1.13 2.10 10.79; Ru -2.82 -1.70 -10.60; Ru -6.89 2.22 -8.47; O 1.97 1.92 10.84; O 1.66 -0.64 11.14; O -2.77 0.08 10.94; Ru 2.57 2.99 -10.58; Ru 3.94 0.64 -10.59; O -6.68 2.35 8.88; Ru -4.18 0.65 -10.56; Ru -2.83 2.99 -10.61; Ru -1.48 -4.02 -10.62; O -2.53 -2.51 11.00; O 0.51 -3.33 11.13; Si -5.67 2.55 10.10; Ru 5.27 -1.69 -10.58; Ru -5.54 3.01 -10.60; O -5.40 1.32 11.17; O 5.40 -2.35 11.10; Ru -0.06 -0.13 -12.63; Ru 2.53 -0.18 -12.57; Ru -2.84 -0.09 -12.59; Ru 1.27 2.19 -12.66; Ru -1.46 2.18 -12.65; Ru 1.24 -2.47 -12.67; Ru -1.22 -2.50 12.70; Ru 3.94 -2.48 -12.63; Ru -4.22 2.18 -12.61; Ru 5.33 -0.11 -12.64; Ru -5.54 -0.10 -12.60; Ru 6.54 -2.46 -12.64; Ru -6.87 2.18 -12.64"}, "notes_on_the_results": {"doubts": ["In RPBE, at the interface, there's no value. Another form or spin state lies over 0.05 eV below r²SCAN's lowest there, in that method."]}, "run_times": ["relaxations with the learned potential PET-MAD, which propose the guest's sites, 3 runs (96 to 159 atoms): 236 to 1,597 s each on 16 vCPUs (AMD EPYC).", "r²SCAN relaxation in our DFT code, 4 runs (96 to 159 atoms): 108 to 465 s each on 8 vCPUs (AMD EPYC).", "r²SCAN single point, with a search for lower electronic states, in our DFT code, 2 runs (96 atoms): 428 to 663 s each on 16 vCPUs (AMD EPYC).", "PBEsol stresses of the perfect crystal, for its lattice, in our DFT code (2 atoms): 13 s on 16 vCPUs (AMD EPYC).", "PBEsol single point, with a search for lower electronic states, in our DFT code, 2 runs (96 atoms): 361 to 738 s each on 8 vCPUs (AMD EPYC).", "RPBE stresses of the perfect crystal, for its lattice, in our DFT code (2 atoms): 13 s on 16 vCPUs (AMD EPYC).", "RPBE single point, with a search for lower electronic states, in our DFT code, 2 runs (96 atoms): 391 to 525 s each on 8 vCPUs (AMD EPYC).", "r²SCAN relaxation in our DFT code, 8 runs (159 atoms): 420 to 657 s each on 16 vCPUs (AMD EPYC, Intel Xeon).", "r²SCAN relaxation in our DFT code, 3 runs (159 atoms): 20 to 36 s each on one H100.", "r²SCAN single point, with a search for lower electronic states, in our DFT code, 8 runs (159 atoms): 54 to 86 s each on one H200.", "r²SCAN single point, with a search for lower electronic states, in our DFT code, 2 runs (159 atoms): 63 to 85 s each on one H100.", "PBEsol single point, with a search for lower electronic states, in our DFT code, 2 runs (159 atoms): 30 to 39 s each on one H100.", "PBEsol single point, with a search for lower electronic states, in our DFT code, 2 runs (159 atoms): 25 to 33 s each on one H200.", "RPBE single point, with a search for lower electronic states, in our DFT code, 3 runs (159 atoms): 29 to 42 s each on one H100.", "r²SCAN relaxation in our DFT code, 3 runs (159 to 160 atoms): 20 to 26 s each on one H200.", "RPBE single point, with a search for lower electronic states, in our DFT code (159 atoms): 42 s on one H200."]}